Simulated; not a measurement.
{"formula": "NaCaUBr6", "space_group": "P-31c", "property": "magnetic ground state among collinear orders", "method": {"name": "r²SCAN+U (U = 1 eV on uranium)", "program": "dft", "known_error": "On oxides and halides of Ce and uranium we have tested it on only two measured magnets, which are too few to give its error."}, "notes": ["The moments are spins alone, and a site's is that within a sphere whose radius is about 0.4 of its atom's shortest bond.", "The values with spin–orbit coupling rest on a further run, with no atom moved and the spins started along c. All the others leave it out. A small change in an actinide's spin doesn't show that the coupling matters little.", "The moments on uranium are the spins alone, without the orbital moment, which opposes the spin and is usually as large or larger. The real moments on uranium, and their order, may be quite different, or they may vanish.", "In our tests on UO₂, CeO₂ and CeF₃, the gap in r²SCAN+U was about 1 to 3 eV too narrow (against the measured gaps in Chen and Kaltsoyannis, J. Phys. Chem. C 126, 11426, 2022; Lukens et al., Chemical Science, 2023; and Itoh et al., Journal of Luminescence, 2009).", "With spin–orbit coupling a gap in r²SCAN+U is usually too narrow, so it needn't be nearer the real one than the gap without."], "caution": "Some of these results are doubtful; see the notes after them.", "structure": {"cell": {"a": 7.392, "c": 13.092}, "sites": [["Na", "2b", 0, 0, 0], ["Ca", "2c", "1/3", "2/3", 0.25], ["U", "2d", "2/3", "1/3", 0.25], ["Br", "12i", 0.0032, 0.3473, 0.1261]], "relaxed_in": "r²SCAN+U (U = 1 eV on uranium)", "starting_structure": "a calculated one from the Alexandria database"}, "values": {"magnetic_order": "ferromagnetic", "kind_of_order_is_decided_in_this_method": false, "net_moment_μB_per_formula_unit": 3.0, "magnetisation_T": 0.11, "site_moments_μB": {"U": 2.79}, "with_spin_orbit": {"sizes_of_spin_moments_μB": {"U": 2.68}, "net_spin_moment_μB_per_formula_unit": 2.9}, "without_it_on_the_same_k_points": {"sizes_of_spin_moments_μB": {"U": 2.79}, "net_spin_moment_μB_per_formula_unit": 3.0}, "list_of_orders": [{"order": "parallel spins", "energy_meV_per_magnetic_atom": 0}, {"order": "spins opposed in none of the U–U pairs at 7.39 Å and half at 7.81 Å", "energy_meV_per_magnetic_atom": 0.0}, {"order": "spins opposed in none of the U–U pairs at 7.39 Å and all at 7.81 Å", "energy_meV_per_magnetic_atom": 0.0}, {"order": "spins opposed in 2/3 of the U–U pairs at 7.39 Å and 1/3 at 7.81 Å", "energy_meV_per_magnetic_atom": 0.1}]}, "ground_state": {"method": "r²SCAN+U", "program": "dft", "energy_above_hull_meV_per_atom": 22}, "notes_on_the_results": {"notes": ["By their coarse meshes of k-points, the list's energies can be several meV off.", "The magnetic order is undecided, since the lowest states are too close to rank with confidence. One of them has opposed spins and no net moment, and the values are for another. The spins lie 7.4 Å or more apart and hardly couple, so they would be paramagnetic at all but the lowest temperatures.", "This is the lowest state found from seven collinear starts. The list's distances and energies, per U, are from rougher runs with fewer k-points, on the structure relaxed from parallel spins. In the rougher runs, an opposed order at +0.1 meV per U has a gap in r²SCAN+U that is 0.09 eV wider than parallel spins'. The list leaves out further states, from +0.1 up.", "The electrons with a U may settle in several states, and this is the lowest that a search found in this cell."]}}